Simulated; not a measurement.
{"formula": "Cs3KTc2O8", "space_group": "C2/m", "property": "band gap", "method": {"name": "HSE06, without phonons or spin–orbit coupling", "program": "dft", "known_error": "In our one test on a magnet of a 4d or 5d metal HSE06's gap was about 2 eV wider than the measured one, and in 44 magnetic insulators of 3d metals it missed by 0.7 eV on average."}, "notes": ["An atomic sphere holds only a third to three quarters of a 4d or 5d ion's spin.", "Coordinates of k are in the reciprocal axes of the conventional cell.", "The remaining notes are on the crystal's structure and ground state.", "r²SCAN can choose the wrong magnetic order, or give one to a crystal that really has none."], "caution": "Some of these results are doubtful; see the notes after them.", "structure": {"cell": {"a": 11.128, "b": 6.459, "c": 8.382, "beta": 90.25}, "sites": [["Cs", "2a", 0, 0, 0], ["Cs", "4i", 0.3335, 0, 0.3388], ["K", "2c", 0, 0, 0.5], ["Tc", "4i", 0.3327, 0, 0.7852], ["O", "4i", 0.1828, 0, 0.7098], ["O", "4i", 0.3227, 0, 0.9929], ["O", "8j", 0.0915, 0.2823, 0.2956]], "relaxed_in": "r²SCAN", "starting_structure": "a calculated one from the Alexandria database"}, "values": {"band_gap_eV": 1.56, "gap_type": "direct", "valence_top_at": "zone-boundary point k = (1, 0, 0)", "conduction_bottom_at": "zone-boundary point k = (1, 0, 0)", "least_direct_gap_eV": 1.56, "sizes_of_the_largest_moments_within_atomic_spheres_μB": {"Tc": 0.42}}, "ground_state": {"method": "r²SCAN", "program": "dft", "energy_above_hull_meV_per_atom": 0, "band_gap_eV": 0.16, "magnetic_order": "ferromagnetic", "kind_of_order_is_decided_in_this_method": false}, "notes_on_the_results": {"notes": ["Both edges belong to the majority spin.", "HSE06 can hold up moments and open a false gap in a compound of a 4d or 5d metal that is really a metal, as many ruthenates and molybdates are.", "The remaining notes are on the crystal's structure and ground state.", "The crystal's relaxation began in space group P-3m1 with 14 atoms in the primitive cell, and didn't keep that symmetry.", "The magnetic order is undecided, since the lowest states are too close to rank with confidence."]}, "run_times": {"this_property": ["HSE06 single point with band energies, 2 runs (14 atoms, 24 k-points, spin-polarised): 30 s (bands at 2 k-points) and 45 s (bands at 5 k-points) on 16 vCPUs (Intel Xeon)."]}}